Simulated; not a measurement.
{"formula": "NiPd5As4", "space_group": "C2/m", "property": "optical response and colour of a metal", "method": {"name": "r²SCAN", "program": "dft", "known_error": "In our tests on 21 metals, its reflectance near 633 nm missed the measured one by 4 percentage points in the median, but by 19 to 28 in copper, TiN and AuAl₂, and in an earlier test by 38 in VN."}, "notes": ["The spectrum is that of independent particles, without local fields or spin–orbit coupling. The free electrons' damping isn't calculated, but taken as 0.1 eV. The transitions between bands are smeared by 0.1 eV, and their lifetimes, which would smooth peaks and dips, are left out.", "A reflectance is a flat surface's at normal incidence, and the colour is that of its mirror reflection in daylight. They and ε are means over polarisations. The film is free-standing and has that mean ε, and the sunlight is AM1.5G. The sphere is far smaller than the wavelength, and a value for a range is a mean over photon energy.", "The lowest plasmon is taken as the first energy at which ε₁ rises through zero with an ε₂ under 2, or under 5 if that zero is sharp. The strongest peak of energy loss can lie far higher. Over 8 eV ε₁ often grazes zero, so the plasmon can be many eV wide, and another zero could have counted. Its energy hasn't been tested against measurement."], "structure": {"cell": {"a": 15.759, "b": 3.681, "c": 5.686, "beta": 102.1}, "sites": [["Ni", "2a", 0, 0, 0], ["Pd", "2c", 0, 0, 0.5], ["Pd", "4i", 0.2899, 0, 0.8829], ["Pd", "4i", 0.3213, 0, 0.4127], ["As", "4i", 0.1354, 0, 0.286], ["As", "4i", 0.4342, 0, 0.1752]], "relaxed_in": "r²SCAN", "starting_structure": "a calculated one from the Alexandria database"}, "values": {"unscreened_plasma_energy_of_free_electrons_eV": 4.43, "least_unscreened_plasma_energy_over_polarisations_eV": 3.87, "polarisation_of_plasmon_and_onset": "in the direction in which the crystal conducts best", "lowest_plasmon_eV": 16.75, "interband_onset_eV": null, "reflectance_percent": {"450 nm": 51, "550 nm": 58, "633 nm": 63, "650 nm": 64}, "permittivity_at_633_nm": {"ε1": -8.9, "ε2": 17}, "interband_ε2": {"0.5 eV": 86, "0.75 eV": 60, "1 eV": 52, "1.25 eV": 38, "1.5 eV": 26, "2 eV": 16, "3 eV": 10, "5 eV": 8.5}, "plasmonic_quality_−ε1/ε2_at_633_nm": 0.52, "colour_CIELAB": {"L*": 81, "a*": 1, "b*": 6, "C*": 7}, "sunlight_absorbed_by_an_opaque_piece_percent": 35, "daylight_through_a_10_nm_film_percent": 28, "width_of_hyperbolic_range_eV": 0.0, "absorption_of_a_small_sphere_in_water_um2_per_um3": {"400 to 700 nm": 20, "700 to 1350 nm": 4.1}, "mean_interband_ε2_from_800_to_2500_nm": 50}, "ground_state": {"method": "r²SCAN", "program": "dft", "energy_above_hull_meV_per_atom": 77, "magnetic_order": "none"}, "notes_on_the_results": {"notes": ["The free electrons' plasma energy is 4.43 eV (4.9 along b, 4.5 at 11° from a and 3.9 at 23° from c). The plasmon is given for light polarised in the direction in which the crystal conducts best. That polarisation's ε₁ first rises through zero at 8.72 eV, but with an ε₂ of 3.1 that is too damped to count as a plasmon. With such a loss a zero counts only if its width is under a fifth of its energy, and this one's width is 7.88 eV. The lowest zero that is sharp, or has little loss, is the plasmon at 16.75 eV.", "For light polarised in the direction in which the crystal conducts best, the ε₂ of the transitions between bands is already over 1 at 0.3 eV, the lowest energy that is looked at, so no onset is given. A clear window, in which it stays under 1 just above the plasmon, is looked for only where the plasmon lies under 5 eV.", "At 633 nm, depending on the polarisation, the reflectance runs from 60 to 67%, a contrast of 7 points.", "The absorption of a small sphere of it in water has no strong, clear peak between 0.5 and 5 eV, but rises to 60 μm² per μm³ by 5 eV. The sphere's plasmon needs ε₁ near −3.5 and a small ε₂.", "From 3.61 eV to 4.90 eV, ε₁ is negative for one polarisation and positive for another. But to count as hyperbolic it has to be larger in size than ε₂ in both, and no such range is 0.05 eV wide. Within that stretch it comes nearest at 4.50 eV, where ε is −1.2 + 9.9i at 10° from a and 1.1 + 9.3i at 22° from c."]}, "run_times": {"this_property": ["r²SCAN single point with independent-particle optics (10 atoms, 405 k-points, 165 bands, k·p interpolation between the k-points): 2.1 min on 16 vCPUs (Intel Xeon)."]}}